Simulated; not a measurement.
{"formula": "CsTlGa2Br8", "space_group": "R-3", "property": "refractive index and optical absorption", "method": {"name": "r²SCAN+rVV10 by independent particles, moved to HSE06's gap, without excitons, local fields, phonons or spin–orbit coupling", "program": "dft", "known_error": "In our tests on 54 crystals with direct gaps over 1.2 eV, it missed the refractive index measured below the gap by 3% on average, while Abbe numbers were about a quarter too high, and absorption near the edge was often only half the measured."}, "notes": ["If p, d or f levels of Tl form a band edge, spin–orbit coupling mixes them, which can brighten a weak or forbidden transition, though not one that parity forbids, and can shrink the spread between polarisations.", "The onsets rest on HSE06's gap, which is too narrow in such halides, and leave out excitons, which lower a real edge and so take back part of that error. In our tests on five, that gap lay from 1.5 eV under the measured edge of absorption to 0.3 above it.", "In our tests on five halides of Tl or Pb, HSE06's gap with the coupling was 0.4 to 1.0 eV narrower than the measured one.", "Coordinates of k are in the reciprocal axes of the conventional cell.", "The remaining notes are on the crystal's structure and ground state.", "Without spin–orbit coupling, the gap in r²SCAN+rVV10 of a halide of Tl or Pb is typically about 10% too narrow.", "With spin–orbit coupling a gap in r²SCAN+rVV10 is usually too narrow, so it needn't be nearer the real one than the gap without."], "caution": "Some of these results are doubtful; see the notes after them.", "structure": {"cell": {"a": 7.029, "c": 29.467}, "sites": [["Cs", "3a", 0, 0, 0], ["Tl", "3b", 0, 0, 0.5], ["Ga", "6c", 0, 0, 0.2567], ["Br", "6c", 0, 0, 0.3359], ["Br", "18f", -0.0054, 0.3871, 0.4368]], "relaxed_in": "r²SCAN+rVV10", "starting_structure": "a calculated one from the Alexandria database"}, "values": {"refractive_index_at_long_wavelengths": 1.85, "electronic_permittivity": 3.43, "refractive_index_at_589_nm": 1.9, "refractive_index_at_589_nm_by_polarisation": {"across c": 1.9, "along c": 1.89}, "birefringence_at_long_wavelengths": 0.01, "birefringence_at_589_nm": 0.012, "abbe_number": 26, "onset_of_direct_absorption_at_1_per_μm_eV": 4.56, "onset_above_band_gap_eV": 0.18, "onset_of_direct_absorption_at_10_per_μm_eV": 4.94, "direct_absorption_at_589_nm_per_μm": 0, "efficiency_of_an_ideal_solar_cell_0.5_μm_thick_by_direct_absorption_percent": 0.0}, "ground_state": {"method": "r²SCAN+rVV10", "program": "dft", "energy_above_hull_meV_per_atom": 11, "magnetic_order": "none"}, "notes_on_the_results": {"notes": ["Every transition is moved up by 0.62 eV, which makes the least direct gap 4.54 eV, as in HSE06. The band gap in HSE06 is 4.38 eV, and without phonons nothing is absorbed between the two.", "The transition across r²SCAN+rVV10's least direct gap, at the zone-boundary point k = (0, 0, 1.5), is weak: its Kane energy 2|p|²/m is 0.85 eV, as a mean over polarisations (0.00 across c and 2.6 along c). The first transition at that point whose mean Kane energy is 1 eV or more lies 0.28 eV higher.", "Some polarisation reaches 1 per μm at 4.54 eV, and at 4.70 eV all of them do, a spread of 0.16 eV. By axis, it is first reached at 4.70 eV across c and 4.54 eV along c.", "Up to 12 eV, the mean ε₂, smoothed by 0.1 eV, has peaks of 3.6 at 5.9 eV, 4.6 at 7.5 eV, 5.1 at 8.8 eV and 3.9 at 10.6 eV.", "Spin–orbit coupling, which is left out, narrows the least direct gap by 0.13 eV, and may move the onsets by as much."]}, "run_times": {"this_property": ["HSE06 single point with band energies (12 atoms, 16 k-points, bands at 4 k-points): 10 s on 16 vCPUs (AMD EPYC).", "r²SCAN+rVV10 single point with independent-particle optics (12 atoms, 49 k-points, 124 bands, k·p interpolation between the k-points): 56 s on 4 vCPUs (Intel Xeon).", "r²SCAN+rVV10 single point with independent-particle optics (12 atoms, 49 k-points, 1 k-point for the optics, 34 empty bands): 23 s on 4 vCPUs (AMD EPYC).", "Together these used 7.9 vCPU-minutes."]}}